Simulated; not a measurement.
{"material": "amorphous SiO₂/largely crystalline HfO₂ with an oxide layer of 50% Rb and 50% Tb", "family": "dipole layers between amorphous silica and largely crystalline hafnia", "design": {"dopant": "Rb", "codopant": "Tb", "share": 50}, "added_cations_1e14_per_cm2": {"Rb": 3.63, "Tb": 3.63}, "method": "Learned potentials made this structure. NEP89 quenched the two films, and PET-MAD relaxed them, and then, with every mass set to 25 u, melted the middle of the stack at 5000 K, held it at 3200 K for 4.5 ps, cooled it to 1400 K in 9 ps and then to 100 K, and relaxed it. r²SCAN in our DFT code at 500 eV (PAW, Γ point, dipole correction) then relaxed it for up to 12 steps, towards 0.12 eV/Å. Atoms tagged 0 stayed where the potentials put them, and those tagged 2 moved as one body. The undoped stacks' and crystalline oxides' values were calculated beforehand in our DFT code, with the same PAW files. A threshold shift is the vacuum step of a blank, which is the same stack with a layer of HfO₂, less this stack's. The learned potential is poor for open 4f shells, so it melted Y in place of Tb, and only the DFT relaxation tells the two apart. There Tb is trivalent, with its 4f electrons held in the core, so their levels are left out of the gap.", "check_against_measurements": "This method missed its check: for six elements, differences between mean shifts were 0.32 V off, where 0.25 was allowed and predicting no change gives 0.44. That supports a large change's direction, and not its size. The other quantities are unchecked. No measured shift was compared for Rb. No measured shift was compared for Tb.", "limits": "There is no silicon channel, gate metal or fixed charge, and the layer was put at the interface by hand. The potentials have no explicit long-range electrostatics. PET-MAD's energies favour large dipoles more than r²SCAN's do, so it probably exaggerates differences between layers. The slab's free faces can set its gap. The melt's height is fixed by an assumed volume for each oxide, which the added thickness mostly repeats.", "note": "This is one small glass. Its step scatters from glass to glass by 0.6 to 1.2 V, depending on the layer, so only the mean of many is a prediction. A state's shares are as our DFT code divides it among the atoms, and another division would give other shares.", "caution": "Some of these results are doubtful; see the notes after them.", "zero_of_the_shifts": "The blank only adds HfO₂ to HfO₂, which should shift nothing, yet its vacuum step lies 0.26 ± 0.05 V from that of the stack with no layer, for an unknown cause. So the zero of these shifts is unsure by about that much, and those from the blank were mostly more negative than the measured ones.", "threshold_shift_of_all_cells_V": {"mean": -1.155, "standard_error": 0.095, "cells": 125, "mean_from_the_stack_with_no_layer": -0.887}, "r2SCAN": {"vacuum_step_hafnia_less_silica_eV": -1.17, "slab_gap_eV": 4.219, "highest_filled_state_shares": {"Si": 0.0, "O": 0.94, "Hf": 0.02, "Rb": 0.0, "Tb": 0.04}, "lowest_empty_state_shares": {"Si": 0.0, "O": 0.39, "Hf": 0.61, "Rb": 0.0, "Tb": 0.0}, "threshold_shift_V": -0.922, "largest_force_left_eV_per_angstrom": 0.112, "dopants": {"Rb": {"effective_coordination_number": 7.28, "oxygen_bond_angstrom": 2.968, "share_of_its_oxygens_on_Si": 0.59, "share_of_its_oxygens_on_Hf": 0.52}, "Tb": {"effective_coordination_number": 5.0, "oxygen_bond_angstrom": 2.24, "share_of_its_oxygens_on_Si": 0.12, "share_of_its_oxygens_on_Hf": 0.81}}, "Si_O_Si_bridges": 46, "oxygens_on_one_Si": 5, "O_O_bonds": 0}, "structure_from_the_learned_potentials": {"cell_angstrom": [10.5, 10.5, 29.0], "elements": "Si O Si Si Si O O O O Si O O Si O O O O O Si O O Si O O Si Si O Si O Si O O O O Si O O Si O Si O O O Si Si O Si Si Si O Si O O O Si O O O O O O O O Si O O O O O Si O O O Hf Hf Hf Hf Hf Hf O Hf O Hf O O O O O Hf Hf O O O O Hf O O O Hf O O O O O Hf O O O O Hf Hf Hf Hf O O O O O O O O Hf O Hf O O O Hf O O O O Hf O O O O Hf O Hf O O Hf O Rb Tb O O Rb Rb O Tb Rb O Tb O Tb O O O", "tags": "1111011000111011111000110010011000100100011110010011110001100100001101111212212111112121222112222111121212112122121122111121122111221122222212221111111111111111", "positions_angstrom": [[9.331, 8.509, 11.272], [9.331, 10.041, 11.79], [4.713, 5.748, 11.424], [1.426, 7.57, 9.718], [8.864, 7.868, 6.224], [10.069, 2.027, 11.657], [1.24, 5.984, 10.095], [5.533, 2.681, 6.561], [7.373, 4.471, 5.921], [2.384, 2.802, 8.777], [10.066, 6.121, 14.704], [9.192, 4.011, 10.18], [5.339, 4.324, 13.86], [10.433, 10.126, 8.452], [4.449, 9.667, 9.955], [8.698, 1.132, 9.682], [8.014, 8.326, 10.367], [3.237, 1.66, 9.574], [7.39, 7.52, 9.092], [9.747, 3.645, 5.273], [7.304, 3.575, 8.366], [9.928, 2.061, 5.653], [3.853, 4.19, 14.457], [0.132, 8.262, 10.392], [4.35, 5.27, 8.681], [6.373, 3.944, 7.072], [2.705, 8.201, 10.409], [0.784, 9.171, 7.44], [3.167, 4.187, 8.562], [1.662, 5.525, 11.588], [0.744, 4.21, 11.885], [6.188, 0.344, 5.543], [8.029, 0.079, 7.388], [1.421, 7.861, 8.126], [0.006, 3.301, 10.76], [2.064, 2.247, 7.314], [4.922, 0.519, 7.895], [5.957, 1.592, 12.285], [10.311, 8.581, 6.303], [8.949, 4.845, 6.054], [3.718, 6.763, 8.761], [1.335, 6.587, 12.729], [6.456, 4.659, 14.964], [8.444, 4.618, 8.881], [4.555, 0.682, 9.506], [1.906, 10.106, 6.757], [2.13, 1.106, 6.18], [8.861, 0.985, 11.293], [5.07, 1.144, 6.395], [5.334, 5.141, 7.413], [4.34, 8.019, 9.762], [4.847, 7.327, 11.196], [5.429, 1.346, 10.753], [7.746, 5.955, 9.431], [7.746, 10.481, 5.782], [3.649, 1.097, 5.597], [9.071, 6.394, 5.549], [5.173, 4.961, 10.078], [5.708, 3.109, 12.812], [9.815, 1.931, 7.282], [0.899, 1.515, 5.182], [5.34, 0.705, 13.502], [9.45, 4.824, 7.611], [9.256, 0.728, 8.221], [8.181, 7.773, 7.709], [7.981, 8.925, 5.342], [3.212, 5.156, 11.688], [7.578, 1.448, 12.139], [8.751, 1.072, 5.065], [0.114, 7.196, 13.637], [5.86, 7.895, 8.946], [1.013, 2.951, 9.588], [0.431, 8.571, 19.647], [7.065, 9.022, 23.506], [4.944, 0.595, 15.526], [8.815, 6.437, 22.407], [5.312, 1.186, 22.404], [3.516, 5.04, 19.741], [5.312, 6.435, 22.408], [4.872, 9.16, 15.466], [6.902, 6.626, 19.215], [0.018, 1.911, 18.274], [3.445, 3.715, 16.407], [0.183, 6.877, 17.452], [1.811, 10.316, 23.875], [1.431, 3.492, 16.027], [0.068, 5.029, 21.928], [1.924, 6.305, 20.231], [0.064, 9.024, 23.507], [1.812, 6.436, 22.411], [0.06, 10.278, 21.922], [1.67, 1.089, 20.262], [10.312, 4.653, 18.806], [3.561, 10.273, 21.92], [0.064, 3.772, 23.508], [7.064, 2.299, 22.116], [1.811, 2.622, 23.932], [7.191, 4.61, 18.942], [6.381, 0.094, 18.773], [5.619, 1.248, 20.35], [6.893, 6.253, 17.187], [8.815, 7.873, 23.934], [8.854, 2.3, 20.424], [5.312, 10.314, 23.877], [6.929, 3.012, 20.063], [0.064, 7.554, 22.116], [7.063, 2.123, 18.307], [4.834, 3.487, 19.809], [8.811, 10.315, 23.881], [0.091, 6.65, 19.422], [8.814, 1.186, 22.406], [3.564, 9.022, 23.505], [0.056, 10.415, 19.476], [1.813, 7.876, 23.935], [10.44, 0.817, 15.631], [1.194, 10.139, 17.751], [7.065, 10.272, 21.921], [3.562, 7.548, 22.119], [0.769, 8.493, 14.293], [8.691, 6.675, 20.174], [8.574, 3.452, 16.366], [3.608, 1.803, 19.618], [0.063, 2.306, 22.114], [0.223, 3.096, 19.895], [3.04, 1.155, 15.52], [7.064, 7.549, 22.117], [8.81, 5.064, 23.878], [6.811, 4.071, 16.907], [4.416, 0.337, 18.403], [8.652, 10.422, 18.821], [5.313, 2.622, 23.931], [3.56, 5.021, 21.925], [1.43, 1.401, 16.737], [5.173, 6.334, 20.196], [7.061, 5.023, 21.923], [3.562, 2.299, 22.117], [5.311, 5.063, 23.881], [3.562, 3.77, 23.508], [8.815, 2.623, 23.934], [1.81, 1.188, 22.403], [2.181, 3.556, 20.098], [5.314, 7.873, 23.931], [7.064, 3.77, 23.506], [1.813, 5.065, 23.887], [2.064, 2.042, 13.153], [8.671, 1.108, 16.865], [3.642, 5.175, 17.713], [6.401, 8.546, 18.584], [8.313, 4.813, 12.848], [3.296, 8.509, 19.097], [5.522, 5.564, 12.798], [10.312, 4.859, 16.502], [3.374, 8.781, 13.108], [9.373, 7.528, 12.575], [0.097, 8.803, 16.28], [2.901, 2.413, 17.892], [6.694, 8.347, 16.331], [8.594, 9.191, 16.096], [5.275, 2.769, 16.378], [6.586, 0.203, 16.727]]}, "structure_after_r2SCAN": {"cell_angstrom": [10.5, 10.5, 29.0], "elements": "Si O Si Si Si O O O O Si O O Si O O O O O Si O O Si O O Si Si O Si O Si O O O O Si O O Si O Si O O O Si Si O Si Si Si O Si O O O Si O O O O O O O O Si O O O O O Si O O O Hf Hf Hf Hf Hf Hf O Hf O Hf O O O O O Hf Hf O O O O Hf O O O Hf O O O O O Hf O O O O Hf Hf Hf Hf O O O O O O O O Hf O Hf O O O Hf O O O O Hf O O O O Hf O Hf O O Hf O Rb Tb O O Rb Rb O Tb Rb O Tb O Tb O O O", "tags": "1111011000111011111000110010011000100100011110010011110001100100001101111212212111112121222112222111121212112122121122111121122111221122222212221111111111111111", "positions_angstrom": [[9.33, 8.46, 11.257], [9.387, 9.994, 11.772], [4.729, 5.716, 11.418], [1.424, 7.523, 9.705], [8.864, 7.868, 6.224], [10.096, 1.992, 11.656], [1.27, 5.927, 10.047], [5.533, 2.681, 6.561], [7.373, 4.471, 5.921], [2.384, 2.802, 8.777], [10.097, 5.989, 14.615], [9.204, 3.989, 10.174], [5.362, 4.231, 13.808], [10.433, 10.126, 8.452], [4.37, 9.643, 9.909], [8.707, 1.118, 9.688], [7.998, 8.334, 10.365], [3.263, 1.68, 9.584], [7.387, 7.515, 9.094], [9.747, 3.645, 5.273], [7.304, 3.575, 8.366], [9.928, 2.061, 5.653], [3.873, 4.106, 14.389], [0.098, 8.176, 10.345], [4.35, 5.27, 8.681], [6.373, 3.944, 7.072], [2.684, 8.145, 10.437], [0.784, 9.171, 7.44], [3.167, 4.187, 8.562], [1.687, 5.476, 11.544], [0.776, 4.164, 11.864], [6.188, 0.344, 5.543], [8.029, 0.079, 7.388], [1.421, 7.861, 8.126], [0.012, 3.265, 10.755], [2.064, 2.247, 7.314], [4.922, 0.519, 7.895], [5.996, 1.493, 12.278], [10.311, 8.581, 6.303], [8.949, 4.845, 6.054], [3.718, 6.763, 8.761], [1.349, 6.554, 12.657], [6.48, 4.525, 14.914], [8.449, 4.612, 8.884], [4.552, 0.66, 9.498], [1.906, 10.106, 6.757], [2.13, 1.106, 6.18], [8.903, 0.938, 11.294], [5.07, 1.144, 6.395], [5.334, 5.141, 7.413], [4.326, 7.996, 9.779], [4.836, 7.3, 11.213], [5.46, 1.252, 10.748], [7.764, 5.954, 9.436], [7.746, 10.481, 5.782], [3.649, 1.097, 5.597], [9.071, 6.394, 5.549], [5.192, 4.957, 10.058], [5.684, 3.014, 12.75], [9.815, 1.931, 7.282], [0.899, 1.515, 5.182], [5.411, 0.59, 13.488], [9.45, 4.824, 7.611], [9.256, 0.728, 8.221], [8.181, 7.773, 7.709], [7.981, 8.925, 5.342], [3.235, 5.092, 11.664], [7.618, 1.388, 12.144], [8.751, 1.072, 5.065], [0.118, 7.107, 13.585], [5.855, 7.885, 8.969], [1.006, 2.906, 9.575], [0.457, 8.346, 19.446], [7.155, 8.724, 23.382], [4.975, 0.397, 15.523], [8.905, 6.14, 22.283], [5.403, 0.888, 22.28], [3.617, 4.786, 19.63], [5.403, 6.137, 22.284], [4.872, 8.974, 15.408], [6.999, 6.404, 19.122], [0.098, 1.703, 18.154], [3.498, 3.517, 16.313], [0.295, 6.607, 17.365], [1.902, 10.018, 23.752], [1.486, 3.308, 15.94], [0.158, 4.731, 21.804], [2.018, 6.058, 20.111], [0.154, 8.726, 23.383], [1.903, 6.138, 22.288], [0.151, 9.98, 21.799], [1.788, 0.809, 20.144], [10.348, 4.42, 18.712], [3.652, 9.975, 21.796], [0.154, 3.474, 23.385], [7.155, 2.001, 21.993], [1.902, 2.324, 23.808], [7.225, 4.381, 18.865], [6.489, -0.137, 18.636], [5.699, 0.962, 20.221], [7.048, 6.035, 17.113], [8.905, 7.575, 23.81], [8.944, 2.018, 20.307], [5.403, 10.016, 23.753], [7.012, 2.758, 19.956], [0.155, 7.256, 21.993], [7.14, 1.909, 18.186], [4.914, 3.22, 19.688], [8.902, 10.017, 23.757], [0.183, 6.408, 19.325], [8.905, 0.888, 22.282], [3.654, 8.724, 23.381], [0.14, 10.211, 19.348], [1.904, 7.578, 23.811], [10.511, 0.578, 15.511], [1.317, 9.965, 17.653], [7.156, 9.974, 21.797], [3.653, 7.25, 21.995], [0.777, 8.388, 14.26], [8.784, 6.424, 20.071], [8.606, 3.236, 16.237], [3.686, 1.56, 19.472], [0.153, 2.008, 21.99], [0.299, 2.878, 19.786], [3.094, 1.03, 15.364], [7.155, 7.251, 21.994], [8.901, 4.766, 23.754], [6.866, 3.859, 16.832], [4.529, 0.148, 18.174], [8.736, 10.199, 18.666], [5.404, 2.324, 23.807], [3.65, 4.723, 21.801], [1.483, 1.207, 16.587], [5.256, 6.083, 20.082], [7.151, 4.725, 21.799], [3.653, 2.001, 21.993], [5.402, 4.766, 23.757], [3.652, 3.473, 23.384], [8.905, 2.325, 23.81], [1.901, 0.89, 22.279], [2.264, 3.3, 19.966], [5.404, 7.575, 23.808], [7.154, 3.472, 23.382], [1.904, 4.767, 23.764], [2.414, 2.056, 12.908], [8.735, 0.9, 16.703], [3.76, 4.962, 17.613], [6.475, 8.316, 18.477], [8.34, 4.701, 12.841], [3.394, 8.342, 19.121], [5.561, 5.488, 12.769], [10.342, 4.648, 16.386], [3.304, 8.762, 13.113], [9.366, 7.458, 12.541], [0.166, 8.572, 16.282], [2.972, 2.191, 17.769], [6.741, 8.105, 16.202], [8.654, 8.945, 15.991], [5.328, 2.575, 16.276], [6.681, -0.039, 16.601]]}, "notes_on_the_results": {"known_limit": "Where our DFT code holds a lanthanide's 4f shell in the core, it uses pslibrary's PAW files with an added f projector. That projector was set by agreement with VASP, so a repeat in VASP isn't wholly independent. "}, "run_times": ["melt and quench of 2 cells with the learned potential PET-MAD, 64 runs (160 atoms): 2,003 to 4,885 s each on 4 vCPUs (AMD EPYC, Intel Xeon).", "r²SCAN relaxation in our DFT code, 125 runs (160 atoms): 117 to 984 s each on 16 vCPUs (AMD EPYC, Intel Xeon).", "HSE06 single point in our DFT code, 4 runs (160 atoms): 508 to 634 s each on 16 vCPUs (AMD EPYC)."]}